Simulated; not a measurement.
{"formula": "ZrSiS", "space_group": "P4/nmm", "property": "relaxed structure and ground state", "method": {"name": "BEEF-vdW", "program": "VASP 6.6.1", "in_general": "The crystal is relaxed with density functional theory in VASP, a plane-wave PAW code, using BEEF-vdW, a nonlocal van der Waals functional that was trained on molecules, solids and surfaces, with spin. DFT starts from a learned potential's guess (PET-MAD or PET-OMat) where that lies near the starting structure, and from the starting structure too where the guess goes far. A few collinear magnetic orders are tried wherever a moment survives, and the relaxation keeps the starting symmetry unless such an order lowers it. All this is at 0 K, for perfectly ordered crystals, without zero-point energy, spin–orbit coupling or a Hubbard U. VASP gives the energies, forces and stresses, and our own optimiser moves the atoms and the cell, with the stress corrected for the finite cutoff."}, "structure": {"origin_choice": 2, "cell": {"a": 3.553, "c": 8.181}, "sites": [["Zr", "2c", 0.25, 0.25, 0.2672], ["Si", "2a", 0.75, 0.25, 0], ["S", "2c", 0.25, 0.25, 0.6235]], "relaxed_in": "BEEF-vdW", "starting_structure": "a measured one from the Crystallography Open Database", "before_relaxation": {"space_group": "P4/nmm", "origin_choice": 2, "cell": {"a": 3.55, "c": 8.07}, "sites": [["Zr", "2c", 0.25, 0.25, 0.271], ["Si", "2a", 0.75, 0.25, 0], ["S", "2c", 0.25, 0.25, 0.622]]}}, "values": {"volume_Å3_per_atom": 17.21, "density_g_per_cm3": 4.87, "formation_energy_eV_per_atom": -1.21, "band_gap_eV": 0.0, "magnetic_order": "none"}, "measured": ["Measured at an unlisted temperature: a = 3.550 Å and c = 8.070 Å (Onken et al., Zeitschrift für anorganische und allgemeine Chemie 333, 267, 1964; COD 1538429). The relaxed volume is 1.6% larger. In the measured cell, the relaxed fractional coordinates put every atom within 0.04 Å of its measured place."], "notes_on_the_results": {"notes": ["Relaxed ZrSiS: space group P4/nmm, 6 atoms in the primitive cell, 17.21 Å³ per atom, 4.87 g/cm³", "Neighbours: Zr has 5 S (4 at 2.67 and 1 at 2.91 Å), 4 Si at 2.82 Å and 4 Zr at 3.55 Å. Si has 4 Si at 2.51 Å and 4 Zr at 2.82 Å. S has 5 Zr (4 at 2.67 and 1 at 2.91 Å) [SZr₅ square pyramid].", "Formation energy: −1.210 eV per atom, from hcp Zr (space group P6_3/mmc), Si (space group Fd-3m) and orthorhombic S₈ (space group Fddd).", "Magnetism: no moments. No lower state came from starting with parallel spins.", "Band gap (BEEF-vdW): none, as the valence and conduction bands overlap, by at least 0.42 eV. The density of states at the Fermi level, averaged over about 0.1 eV, is 0.11 per eV per atom."]}, "run_times": {"this_calculation": ["VASP, BEEF-vdW single point, 4 runs (6 atoms): from 19 s (256 k-points, light settings) to 54 s (256 k-points, spin-polarised, light settings) on 16 vCPUs, summing to 2.4 min.", "The learned potential PET-OMat, finite-difference Hessian to precondition DFT's relaxation (6 atoms): 11 s on 4 vCPUs (AMD EPYC).", "VASP, BEEF-vdW relaxation (6 atoms, 192 k-points, 4 steps): 1.8 min on 16 vCPUs (Intel Xeon).", "VASP, BEEF-vdW single point with band energies (6 atoms, 432 k-points, bands at 471 k-points): 1.8 min on 16 vCPUs (Intel Xeon).", "Together these used 96 vCPU-minutes."]}}